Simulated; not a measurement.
{"formula": "Sc2TaB6", "space_group": "P6/mmm", "property": "relaxed structure and formation energy", "method": {"name": "r²SCAN", "program": "dft", "known_error": "On alloys and other crystals with few anions or none in our tests, it missed measured formation enthalpies by 0.05 eV per atom and volumes by 1.5% on average. Its competing phases and elements may have used one too. Put on one zero, their energies agreed within 0.13 meV per atom in nine of ten, but about one magnetic run in fifty ended in another state."}, "notes": ["A learned potential took the relaxation's first steps, and DFT finished it. No distortion of lower symmetry was looked for, except any that an order of spins or orbitals brings, so the crystal may be unstable against one.", "The values with spin–orbit coupling rest on a further run, with no atom moved. All the others leave it out.", "The hull is built from a list of measured and predicted phases of these elements, in the same method. Most of those were relaxed by a learned potential and then loosely by DFT, which in a few left the potential's cell as it was.", "In our tests the cohesive energies of 22 transition metals missed by 0.4 eV per atom on average, and a compound carries its elements' errors in proportion.", "The states at the Fermi level are averaged over about 0.1 eV.", "The formation energy is relative to hcp Sc (ferromagnetic in r²SCAN, unlike the real metal; the moments lower that metal by about 40 meV per Sc atom), bcc Ta and α-rhombohedral B.", "Our list of phases has no other structure of this formula, so none was compared."], "values": {"formation_energy_eV_per_atom": -0.957, "energy_above_hull_meV_per_atom": 0, "cohesive_energy_eV_per_atom": 6.86, "band_gap_eV": 0.0, "states_at_fermi_level_per_eV_per_atom": 0.17, "unenhanced_sommerfeld_coefficient_mJ_per_K2_per_mol_of_atoms": 0.4, "density_g_per_cm3": 6.49, "volume_Å3_per_atom": 9.55, "magnetic_order": "none", "formation_energy_with_spin_orbit_eV_per_atom": -0.955, "band_gap_with_spin_orbit_eV": 0.0, "states_at_fermi_level_with_spin_orbit_per_eV_per_atom": 0.17, "dimensions_of_bonding": 3, "is_polar": false, "nearest_neighbours_Å": {"B–B": 1.78, "Ta–B": 2.47, "Sc–B": 2.49}, "neighbours": {"Sc": "12 B at 2.49 Å, 5 Sc (3 at 3.11 and 2 at 3.42 Å) and 3 Ta at 3.11 Å", "Ta": "12 B at 2.47 Å, 6 Sc at 3.11 Å and 2 Ta at 3.42 Å", "B": "3 B (2 at 1.78 and 1 at 1.82 Å), 2 Ta at 2.47 Å and 4 Sc at 2.49 Å"}, "lowest_mixture_of_other_formulas": [{"formula": "ScTaB4", "space_group": "Immm", "share_of_atoms": 0.667, "formation_energy_eV_per_atom": -0.948, "structure_is_from": "Alexandria"}, {"formula": "ScB2", "space_group": "P6/mmm", "share_of_atoms": 0.333, "formation_energy_eV_per_atom": -0.903, "structure_is_from": "the Materials Project"}], "energy_above_that_mixture_meV_per_atom": -24}, "structure": {"cell": {"a": 5.385, "c": 3.422}, "sites": [["Sc", "2c", "1/3", "2/3", 0], ["Ta", "1a", 0, 0, 0], ["B", "6k", 0.3306, 0, 0.5]], "relaxed_in": "r²SCAN", "before_relaxation": {"source": "a calculated one from the Alexandria database", "space_group": "P6/mmm", "cell": {"a": 5.398, "c": 3.427}, "sites": [["Sc", "2c", "1/3", "2/3", 0], ["Ta", "1a", 0, 0, 0], ["B", "6k", 0.3308, 0, 0.5]]}}, "notes_on_the_results": {"notes": ["The relaxed crystal is itself among the listed phases, one from Alexandria.", "No lower state came from starting with parallel spins."]}, "run_times": {"relaxation_and_ground_state": ["The learned potential PET-MAD, first guess at the structure, which DFT may not use (9 atoms): 11 s on 4 vCPUs (AMD EPYC).", "r²SCAN single point, 5 runs (9 atoms): from 6 s (490 k-points, light settings) to 10 s (1,215 k-points) on 4 vCPUs (AMD EPYC), summing to 38 s.", "r²SCAN relaxation (9 atoms, 539 k-points, 7 steps): 12 s on 4 vCPUs (AMD EPYC).", "r²SCAN relaxation (9 atoms, 1,215 k-points, 4 steps): 7 s on 16 vCPUs (AMD EPYC).", "r²SCAN single point with band energies (9 atoms, 768 k-points, bands at 204 k-points): 13 s on 4 vCPUs (AMD EPYC).", "r²SCAN single point with density of states (9 atoms, 324 k-points, 2,592-point k-mesh for the density of states): 10 s on 4 vCPUs (AMD EPYC).", "r²SCAN+SOC single point with density of states (9 atoms, 324 k-points, 2,592-point k-mesh for the density of states): 11 s on 16 vCPUs (AMD EPYC).", "Together these used 10 vCPU-minutes."]}}